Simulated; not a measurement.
{"formula": "LaGaO3", "space_group": "R-3c", "property": "lattice thermal conductivity", "of": {"temperature_K": 600}, "method": {"name": "the phonons' Boltzmann equation with three-phonon, four-phonon and isotope scattering, and wave-like tunnelling between branches, on forces from r²SCAN", "program": "The DFT code, phono3py 4.13 and FourPhonon 1.3, with our own scripts for the force constants", "known_error": "In our tests near 300 K, some in PBEsol, crystals that were too anharmonic for this method or had imaginary modes came out at 0.3 to 4 times the measured value."}, "notes": ["The crystal is taken as perfectly ordered, and any mixing of its elements on one kind of site, as in a solid solution, would usually lower the conductivity, and greatly if their masses differ widely.", "Wavevectors q are in the reciprocal axes of the conventional cell.", "The remaining notes are on the crystal's structure and ground state.", "The gap in r²SCAN is typically 20 to 30% too narrow, by our tests."], "caution": "Some of these results are doubtful; see the notes after them.", "structure": {"cell": {"a": 5.531, "c": 13.351}, "sites": [["La", "6a", 0, 0, 0.25], ["Ga", "6b", 0, 0, 0], ["O", "18e", 0.4389, 0, 0.25]], "relaxed_in": "r²SCAN", "starting_structure": "a calculated one from the Materials Project"}, "values": {"conductivity_W_per_m_K": null}, "ground_state": {"method": "r²SCAN", "program": "dft", "energy_above_hull_meV_per_atom": 0, "magnetic_order": "none"}, "notes_on_the_results": {"notes": ["The conductivity isn't settled, since at 600 K the calculated widths of its phonons are on average 9.0% of their frequencies, and we trust this perturbation theory only up to 8%. The fitted force constants give no imaginary phonon.", "The solution itself came to 1.99 W/(m K), as a mean over directions. That and the figures below may be far off, and count as no values. In our tests, crystals that were too anharmonic mostly came out at 0.4 to 0.9 times their measured conductivities, but CuI at 4 times. The force constants were fitted to the forces in 96 randomly displaced supercells, with Born charges found by perturbation theory with r²SCAN.", "By direction, the solution came to 1.88 W/(m K) in the plane of a and b, and 2.22 along c.", "The heat capacity is 3.31 MJ/(m³ K). In displacements as large as classical thermal motion's, the cubic forces are 21% of the harmonic ones. The strongest bonds set that figure, which says little of a loosely held atom. Over all the modes, most of which carry little heat, the phonons' widths are on average 9.0% of their frequencies. Four-phonon collisions make 27% of the scattering of those that carry the heat.", "Half of the heat is carried by phonons below 170 cm⁻¹, and nine tenths below 502, in a spectrum that reaches 717. Half is carried by free paths of over 0.88 nm, in modes that hold 8.1% of the heat capacity. Half is carried by phonons that are faster than 2.7 km/s, and half by those that live longer than 0.40 ps. These medians follow whichever modes still carry the heat, so more scattering can raise them.", "By frequency, in steps of 100 cm⁻¹ from zero, the shares of the heat are 40, 14, 17, 10, 8 and 9%, with 1% above 600. By branch, counted from the lowest at each wavevector, the first 6 carry 14, 18, 4, 6, 3 and 3%, and the other 24 together 53%.", "These are the 8 modes with the largest shares of the heat on this mesh of 1,215 wavevectors, each with its number of equivalent wavevectors, its frequency, speed and lifetime, and their joint share: branch 1 at q = (0, 1/9, 1/5), ×6, 34 cm⁻¹, 3.6 km/s, 4.3 ps, 1.3%; branch 2 at q = (0, 1/9, 2/5), ×6, 47 cm⁻¹, 3.4 km/s, 6.4 ps, 1.3%; branch 2 at q = (1/9, 0, 0), ×6, 26 cm⁻¹, 3.5 km/s, 3.2 ps, 1.1%; branch 1 at q = (1/9, 0, 0), ×6, 26 cm⁻¹, 3.5 km/s, 3.2 ps, 1.1%; branch 2 at q = (0, 1/9, 1/5), ×6, 35 cm⁻¹, 3.4 km/s, 4.0 ps, 1.0%; branch 4 at q = (1/9, 0, 1/5), ×6, 61 cm⁻¹, 6.2 km/s, 1.1 ps, 0.9%; branch 2 at q = (0, 2/9, 1/5), ×6, 57 cm⁻¹, 3.2 km/s, 5.2 ps, 0.9%; branch 2 at q = (1/9, 0, 1/5), ×6, 32 cm⁻¹, 3.5 km/s, 3.0 ps, 0.8%. The modes nearest Γ also stand for the longer waves that the mesh misses, so their shares, and those of the lowest frequencies, depend on the mesh. The four-phonon rates are sampled at random, so the lifetime and share of a mode that is scattered mostly that way can be far off.", "It would be 34% higher without four-phonon scattering, the same with one isotope of each element, and the same by relaxation times, which treat every collision as resisting the flow. Tunnelling between modes gives 36% of it, or 0.72 W/(m K), which is left out of the shares of the heat above. Tunnelling isn't calculated again for any figure in grains, with one isotope or without four-phonon scattering. Our own correction for the longest sound waves, which phono3py's mesh samples poorly, gives 3% of the conductivity. In grains of 100 nm, whose walls scatter every phonon, it is 1.94 W/(m K), or 97% as much.", "At 600 K its phonons are strongly damped. Heat then also shifts their frequencies, which is left out, and can change the value by a third or more.", "A separate calculation of its harmonic spectrum, by frozen waves, found no imaginary mode at its own wavevectors."]}, "run_times": {"this_property": ["Drawing of randomly displaced supercells: 1 s on 4 vCPUs (AMD EPYC).", "r²SCAN single point, 98 runs: from 9 s (30 atoms, 12 k-points) to 71 s (50 atoms, 9 k-points) on 4 vCPUs, summing to 41 min.", "r²SCAN single point, 2 runs (50 atoms, 16 k-points): 23 to 26 s each on 16 vCPUs (AMD EPYC).", "r²SCAN DFPT permittivity and Born charges with their ground state (10 atoms, 80 k-points, 96-point k-mesh for the field's response in a reduced basis): 82 s on 4 vCPUs (AMD EPYC).", "phono3py and FourPhonon, phonon Boltzmann transport with three-phonon scattering and randomly sampled four-phonon processes, after a fit of force constants to given forces (10 atoms, 1,215 three-phonon q-points): 2.2 min on 16 vCPUs (Intel Xeon).", "Together these used 3.6 vCPU-hours."]}}